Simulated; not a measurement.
{"formula": "LaBi2O4Te", "space_group": "P4/mmm", "property": "plasma frequency and Fermi velocity", "method": {"name": "r²SCAN", "program": "The DFT code and BoltzTraP2 26.3.1", "known_error": "In our tests on 28 metals, its plasma frequencies missed the measured ones by 13% in the median and were mostly too high, most of all in the magnets Fe and FeSn, at 1.7 and 2.6 times the measured."}, "notes": ["BoltzTraP2 interpolated the bands from 780 irreducible k-points. The sums over the Fermi surface are at 300 K, without spin–orbit coupling. The plasma frequency is Drude's, unscreened. All electrons are taken to have one mean free path λ, which isn't calculated. Correlations that make electrons heavier are left out."], "values": {"plasma_frequency_eV": 2.96, "rms_fermi_velocity_1e5_m_per_s": 7.05, "resistivity_times_mean_free_path_1e-16_ohm_m2": 40.0, "lowest_plasma_frequency_eV": 0.2, "highest_plasma_frequency_eV": 3.62, "resistivity_times_mean_free_path_along_best_axis_1e-16_ohm_m2": 26.7, "resistivity_times_mean_free_path_along_worst_axis_1e-16_ohm_m2": null}, "structure": {"cell": {"a": 3.946, "c": 10.306}, "sites": [["La", "1a", 0, 0, 0], ["Bi", "2h", 0.5, 0.5, 0.2517], ["O", "4i", 0, 0.5, 0.1479], ["Te", "1b", 0, 0, 0.5]], "relaxed_in": "r²SCAN", "starting_structure": "a calculated one from the Alexandria database"}, "ground_state": {"method": "r²SCAN", "program": "dft", "energy_above_hull_meV_per_atom": 37, "magnetic_order": "none"}, "notes_on_the_results": {"notes": ["The plasma frequency is 3.62 eV in the ab plane and 0.20 along c, with a root mean square of 2.96. On their own k-mesh, these sums have 0.14 states per eV and atom at the Fermi level.", "The resistivity times λ is 26.7 × 10⁻¹⁶ Ω m² in the ab plane and 8000 along c, with a harmonic mean of 40.0. A product of over 999 isn't given as a value, since it is only rough, and the k-mesh's noise can make it far too low."]}, "run_times": {"this_property": ["r²SCAN single point with band energies, 2 runs (8 atoms, 294 k-points): 12 s (bands at 56 k-points) and 16 s (bands at 140 k-points) on 4 vCPUs (AMD EPYC).", "r²SCAN single point with band energies, 5 runs (8 atoms, 294 k-points): from 10 s (bands at 315 k-points) to 15 s (bands at 780 k-points) on 16 vCPUs (AMD EPYC), summing to 57 s.", "BoltzTraP2, band interpolation and Boltzmann transport, 4 runs (8 atoms, 2 bands): from 3 s (56 irreducible k-points) to 6 s (780 irreducible k-points) on 4 vCPUs (Intel Xeon), summing to 16 s.", "Together these used 18 vCPU-minutes."]}}